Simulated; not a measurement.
{"property": "XPS core-level shifts at a defect", "host": "zinc-blende InP", "formula": "InP", "space_group": "F-43m", "defect": "B on a site of In", "symbol": "B_In(0)", "charge": 0, "series": ["Core-level shifts of the host's atoms around a guest on a site of In in zinc-blende InP"], "method": "Every value is calculated by DFT, and not measured, in the plane-wave PAW program VASP 6.6.1. The cell has 216 sites, on a lattice from r²SCAN in our DFT code, with one mean-value k-point, a cutoff of 320 eV and the PAW files B_GW, In and P_GW. The In that gets a hole has In_d instead, whose d shell is in the valence, both with the hole and without, but not in the relaxation or the table of atoms. The start is the lowest state of this charge in an earlier search of many sites, shapes and spins, in r²SCAN and HSE06. Its relaxation is in the meta-GGA r²SCAN, as a closed shell. That state's bonds, charges and core levels are used to choose at most three atoms, within 5.5 Å of the defect. On that structure, r²SCAN, the screened hybrid HSE06 and the GGA PBEsol give each one's binding energy as the difference of two total energies (ΔSCF), without and with a whole core hole. Its electron leaves the cell, the valence electrons relax, and the atoms and the other core electrons are held. The hole has no spin, and there is no spin–orbit coupling. Such an energy holds a constant of the PAW file, so only its shift is given, from a reference in the same supercell. Our own code aligns each cell with the perfect one by its far atoms' core levels, and takes out the potential of a charged defect's images, as Kumagai and Oba's point charges (Phys. Rev. B 89, 195205) in the crystal's calculated static permittivity. Bader charges are from critic2, with the smooth valence density summed in the whole density's basins, so they can differ from all-electron ones. The warm-ups start from neutral atoms' density, which in a charged cell draws a harmless warning from VASP's mixer (BRMIX).", "definitions": "A positive shift is to a higher binding energy. It's that between two peaks of one sample, with one Fermi level, in the limit of few defects. A defect that moves the Fermi level also moves all the peaks together, which isn't counted. A charged defect's own potential is counted, with no screening by free carriers or by a nearby defect of the other sign. The initial-state part is from the Kohn–Sham core level in the ground state, and the screening part is the rest, which is negative where the electrons screen the hole better than at the reference. The final state is the one that an SCF with a closed shell reached, and there are no satellites, widths or intensities. Few atoms lie beside a dilute defect, so a shift doesn't show that its peak could be seen. A small v is a vacancy.", "lab_check": "This method missed its lab check, whose mark was a mean miss of 25%. On 36 shifts of a host's atom with one or two known bonds changed, r²SCAN's mean miss was 0.63 eV, or 56% of the measured shifts' mean size (59% in HSE06 and 52% in PBEsol). Of the 34 that were measured at 0.3 eV or more, it gave 33 the right sign and 1 almost no shift, but it gave the smaller shift of Si–H in silicon the wrong sign. All are lines of O, C, Si, Ge or As, so no metal's line was checked, and none was measured at a lone defect in a bulk crystal. They are of the same bond at a surface, at an interface or in a film, where its strain, screening and charge differ. Our shift was too large in 13 of the 14 where our defect was charged (mostly O–H), and too small in 15 of the 22 where it was neutral. On 6 shifts between two forms of a guest, mostly in heavily doped or implanted samples, r²SCAN's mean miss was 2.55 eV (89%), with every sign right. Most of that miss is from two shifts in SiO₂ between forms of opposite charge, which it made about 2.5 times too large.", "known_error": "In our tests in r²SCAN, a cell about twice as large moved 35 shifts at 16 charged defects by a mean 0.02 eV (1.5% of their mean size) and at most 0.08, and 12 shifts at 6 neutral ones by a mean 0.04 eV (6%) and at most 0.15, at a deep defect in silicon. A cutoff of 600 eV with harder PAW files for the light elements moved 20 shifts by a mean 0.01 eV (0.7%). Like atoms' core levels in the perfect cells differ by up to 0.04 eV, and mostly by under 0.01, so a shift of under 0.1 eV means little. Searching 61 defects again, with three times the random moves, found a lower state at 7 of their 183 stable charges (4%).", "notes": ["B's own line isn't given, as this defect is the reference for B's other forms in this crystal.", "With one k-point, atoms that should be alike beside a deep defect in silicon can differ in their places and shifts, and the most shifted of them is the one given. This host's narrow gap probably gives it the same error.", "In our tests on a few gas molecules, the frozen core of this PAW file for P made P 2p shifts about 8% larger than all-electron ΔSCF's in PySCF."], "lines": [{"line": "P 2p", "atom": "P3", "which": "the P whose bonds the defect changes most, or one of several such, which is on or near a site of its own, 2.1 Å from the nearest part of the defect", "neighbours_in_r²SCAN": "1 B at 2.08 Å and 3 In at 2.62 Å", "against": "the line of P in the perfect crystal", "shift_eV": {"r²SCAN": 0.36, "HSE06": 0.36, "PBEsol": 0.33}, "agreement_between_methods": "The three methods agree on the sign. They span 0.03 eV, or 9% of their mean size.", "parts_in_r²SCAN_eV": {"initial_state": 0.37, "screening": -0.01}, "alignment_and_images_included_in_r²SCAN_eV": -0.04, "reference_sites_in_r²SCAN": [{"neighbours": "4 In at 2.56 Å", "Bader_charge_e": -0.82}]}, {"line": "In 3d", "atom": "In10", "which": "of the In at and around the defect, the one with the largest initial-state shift, which is on or near a site of its own, 4.0 Å from the nearest part of the defect", "neighbours_in_r²SCAN": "4 P at 2.55 to 2.62 Å", "against": "the line of In in the perfect crystal", "shift_eV": {"r²SCAN": 0.03, "HSE06": 0.03, "PBEsol": 0.02}, "agreement_between_methods": "The three methods agree that it's within 0.1 eV of zero. They span 0.01 eV.", "parts_in_r²SCAN_eV": {"initial_state": 0.04, "screening": -0.01}, "alignment_and_images_included_in_r²SCAN_eV": -0.04, "reference_sites_in_r²SCAN": [{"neighbours": "4 P at 2.56 Å", "Bader_charge_e": 0.82}]}], "structure_in_r²SCAN": {"shape": "One B lies on a 4-fold site of In, with 4 P at 2.08 Å.", "largest_force_eV_per_Å": 0.02, "triplet_above_the_closed_shell_at_this_structure_and_k_point_eV": 1.65, "nearest_and_most_shifted_atoms": {"columns": "atom, x, y and z (Å from the defect's middle), and initial-state shift (eV; In 3d and P 2p) from its own site in the perfect crystal, or for one of the defect's own atoms from its reference. The initial-state shifts of In are rough here, with the d shell frozen, which has moved them by up to 0.6 eV, or more than their size", "rows": ["B1 0.000 0.000 0.000 –", "P2 -1.204 -1.198 1.198 +0.37", "P3 1.198 -1.198 -1.204 +0.37", "P4 1.198 1.204 1.198 +0.37", "P5 -1.201 1.202 -1.201 +0.36", "In6 2.842 -2.842 0.004 +0.10", "In7 2.842 -0.004 2.842 +0.10", "In8 0.004 -2.842 2.842 +0.10", "In9 -0.011 -2.841 -2.846 +0.10", "In10 2.841 0.011 -2.847 +0.10", "In11 2.841 2.847 -0.011 +0.10", "In12 -2.847 -2.841 -0.011 +0.10", "In13 -2.847 0.011 2.841 +0.10", "In14 -0.011 2.847 2.842 +0.10", "In15 -2.846 -0.004 -2.846 +0.10", "In16 -2.846 2.846 0.004 +0.10"]}, "primitive_cell_Å": ["2.9534 -2.9534 0.0000", "-2.9534 0.0000 -2.9533", "2.9534 2.9534 0.0000"], "supercell_matrix": [[-3, -6, -3], [-3, 0, 3], [-3, 0, -3]], "nearest_image_Å": 17.7}, "run_times": ["r²SCAN relaxation in VASP, with core levels and a triplet's single point (216 atoms): 722 s on 16 vCPUs (AMD EPYC).", "r²SCAN relaxation of the perfect cell in VASP, with core levels (216 atoms): 286 s on 16 vCPUs (Intel Xeon).", "r²SCAN single point in VASP, and its Bader charges in critic2, 2 runs (216 atoms): 287 to 446 s each on 16 vCPUs (AMD EPYC).", "r²SCAN single points without a core hole and with each, in VASP, from a semilocal warm-up, 4 runs (216 atoms): 558 to 1,320 s each on 16 vCPUs (AMD EPYC, Intel Xeon).", "HSE06 single point without a core hole, in VASP, from a semilocal warm-up, 4 runs (216 atoms): 1,921 to 2,700 s each on 16 vCPUs (AMD EPYC).", "HSE06 single point with a core hole, in VASP, from a semilocal warm-up, 4 runs (216 atoms): 1,948 to 2,738 s each on 16 vCPUs (AMD EPYC).", "PBEsol single points without a core hole and with each, in VASP, from a semilocal warm-up, 4 runs (216 atoms): 291 to 674 s each on 16 vCPUs (AMD EPYC).", "PBEsol single point without a core hole, in VASP, from a semilocal warm-up (216 atoms): 126 s on 16 vCPUs (Intel Xeon)."]}